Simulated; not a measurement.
{"fragment": "AlH3(N(CH3)3)", "formula": "AlC3H12N", "covered_by": "F*, 21 in the cell, or 15.1 a nm²", "face": "Al₃Ta(110)", "about": "Part of a network of reactions for the thermal atomic layer deposition of Al3Ta on itself. The slab was cut from the crystal at rev-vdW-DF2's lattice (a = 3.846, c = 8.550 Å), and is 8.1 Å thick, with its lowest 57% of atoms held and Al outermost. In rev-vdW-DF2 it had the lowest surface energy of 23 endings of 9 low-index faces that aren't polar, each in its smallest cell, at chemical potentials midway between those of the film's equilibria with its two neighbouring solids. In rev-vdW-DF2's tests of this slab with Cl, CO and an adatom, a finer k-mesh than the energies' moved an energy of adsorption by up to 0.01 eV (0.7%), a wider cell (where the site was the same) by 0.01 eV (0.6%), and more held layers by 0.04 eV (2.3%), where the percentages are of those energies' mean size.", "method": "Plane-wave PAW DFT in our DFT code. rev-vdW-DF2 made the structures and vibrations, from starts that learned potentials proposed, and r²SCAN+rVV10, optB88-vdW and RPBE are single points on those structures. optB88-vdW is close kin to rev-vdW-DF2, so their agreement shows little. RPBE has no dispersion, so it binds large fragments too weakly, to the slab and to each other. A star marks what is adsorbed. Energies are electronic, with no zero-point energy unless they say so. PET-MAD ran with D3 dispersion. The slab is Al66Ta18, with its lowest 48 atoms held, in a cell of 1.40 nm² by 30 Å, with a dipole correction. Its k-mesh is 2×2 shifted for structures and 3×3 for energies, which are extrapolated from a Gaussian smearing of 0.2 eV. Each energy had a search for lower electronic states. rev-vdW-DF2's also tested for a magnet, and the other methods have spin only where it found one. In a bond or a structure the slab's atoms are marked (s) and the layer's (l), and z is from the slab's highest atom under the layer alone. Atoms count as bonded within 1.22 times the sum of their covalent radii plus 0.1 Å, and hollows of different stacking aren't told apart. Wavenumbers are with the slab held still, so by the reduced mass the stretch of a bond to one of its atoms is too low, by up to about half where that atom is much the lighter. The layer is held still too, so the stretch of a heavy atom's bond to one of its light atoms can be several times too low. The layer's copies are spectators, and whatever the equation names is added to them. Every structure has that same count, which stay whole on the slab but are arranged anew, and its energy is taken against the layer alone, as its own search arranged it, which needn't be the lowest way. What is added can squeeze the spectators into the rest of a small cell, which can cost more than on a wide face at this coverage. Only a metal atom that is added, bare or in a complex, may bond to spectators, and not if one of its ligands is their like. Any other bond to one counts as another species, and so as another step. Whether such a layer would form, or last at a process's temperature, isn't tested here.", "the_layer_alone_in_rev-vdW-DF2": {"copies_by_their_bonds": {"F to 2 Al": 15, "F to 1 Al and 1 Ta": 3, "F to 1 Al": 2, "F to 2 Al and 1 Ta": 1}, "copies_under_a_slab_atom": 1, "it_rebuilds_the_face": "It moves atoms of the slab by up to about 1.6 Å."}, "known_errors": ["Against 9 binding energies of H, O and small molecules on Ru, Rh and Ir, derived from measurements, the mean absolute error was 0.33 eV (29% of the mean size) in rev-vdW-DF2, 0.49 (43%) in r²SCAN+rVV10, 0.33 (29%) in optB88-vdW and 0.29 (25%) in RPBE. In rev-vdW-DF2, all of them were too strong. RPBE's error is mostly that of NH₃ and two alkanes, which it binds too weakly or not at all. In rev-vdW-DF2, 7 differences between them of over 0.2 eV (0.61 on average) were 25% off, and 100% had the right sign. So rev-vdW-DF2 missed our pass mark (0.2 eV and 25%, with differences under 50% off and 85% right in sign). Trends between faces are barely tested. No measured case had a halogen, a precursor or a large ligand, or was on Mo or a compound.", "In all 26 whole reactions that were checked against tabulated enthalpies (of metal halides, carbonyls and RuO₄), all four methods put the way from the gaseous precursor to the film too far uphill, by a mean 1.6 to 1.9 eV a molecule (47% to 57% of the mean size). Their spread doesn't show this error, and how it's shared among the steps is unknown.", "That check is of clean faces. Among spectators only two values were checked, water's binding among O on Ru and CO's barrier to burning among O on Rh (with 0.44 of a layer, against the measured 0.5), and the mean absolute error was 0.18 eV (20% of the mean size) in rev-vdW-DF2, 0.33 (37%) in r²SCAN+rVV10, 0.18 (21%) in optB88-vdW and 0.27 (30%) in RPBE. These are too few for a pass.", "A lower arrangement may exist. A fragment that is no step's reactant has seldom had such a start.", "Of 161 random states and tops on covered faces, a search twice as long from another seed found one lower by over 0.1 eV for 29 (18%), by 1.12 eV at most, and only a higher one for 25. It found one for 1 of the 2 that had none.", "In 14 random cases with no spin in the narrower cells, VASP's r²SCAN+rVV10 gave the saddles' heights over their two ends within 0.008 eV of this program's on average (1.0% of their mean size), and 0.04 eV at worst."], "search": "The learned potential PET-MAD relaxed 112 starts, and then 144 changes to the lowest. The starts brought the free molecule down onto the layer or into a hole in it, or took its poses from the clean face, so a lower form may lie behind a barrier. One more lay on top of the layer, with its bonds held until DFT took over. Some were set aside, as one of the slab's atoms left its site (13 starts); it broke up (7 starts). Another learned potential relaxed the lowest again. DFT relaxed 8 of the proposed structures. The given state is from one that was taken from the path of a step.", "reaction": "AlH3(N(CH3)3)(g) → AlH3(N(CH3)3)*", "its_energy_eV": {"covered": {"rev-vdW-DF2": -1.4, "r²SCAN+rVV10": -1.47, "optB88-vdW": -1.64, "RPBE": -0.7, "range": "0.94 eV, 72% of their mean size (0.24 eV without RPBE)", "signs": "agree"}, "clean": {"rev-vdW-DF2": -1.6, "r²SCAN+rVV10": -1.83, "optB88-vdW": -1.53, "RPBE": -0.76}}, "rise_from_the_clean_face_eV": {"rev-vdW-DF2": 0.2, "r²SCAN+rVV10": 0.36, "optB88-vdW": -0.11, "RPBE": 0.06, "range": "0.47 eV, 258% of their mean size (0.47 eV without RPBE)", "signs": "differ"}, "in_rev-vdW-DF2": {"bonded": "H to 1 Al; Al to a spectator's F", "bonded_on_the_clean_face": "Al to 4 Al and 1 Ta; H to 1 Al (×3)", "bonds_to_the_slab_Å": {"H15–Al(s)": [1.62]}, "own_bonds_Å": {"Al1–N6": 2.15, "C2–N6": 1.48, "N6–C7": 1.48, "N6–C11": 1.48, "Al1–H15": 1.79, "Al1–H16": 1.59, "Al1–H17": 1.59}, "bader_charge_e": 0.16, "bader_charges_e": {"Al1": 2.31, "C2": 0.29, "N6": -1.09, "C7": 0.29, "C11": 0.3}, "work_function_eV": {"the_layer_alone": 5.48, "with_it": 3.91}, "wavenumbers_cm-1": "37 49 54 98 117 166 223 234 264 278 288 295 390 417 430 472 666 678 699 793 831 986 995 1003 1034 1079 1081 1207 1230 1237 1388 1392 1430 1430 1437 1441 1457 1458 1466 1866 1881 1949 2926 2928 2933 3008 3010 3016 3044 3046 3051", "to_the_nearest_spectators_Å": ["Al1–F(l) 1.96", "H15–F(l) 2.44", "H15–F(l) 2.82"], "structure_Å": "Al1 0.00 0.00 3.06; C2 2.95 0.17 3.63; H3 2.79 1.22 3.32; H4 3.16 -0.43 2.73; H5 3.82 0.11 4.31; N6 1.73 -0.33 4.30; C7 1.47 0.48 5.51; H8 2.32 0.41 6.21; H9 1.32 1.53 5.22; H10 0.56 0.11 6.00; C11 1.91 -1.74 4.68; H12 0.98 -2.12 5.12; H13 2.15 -2.34 3.79; H14 2.73 -1.85 5.41; H15 0.91 -1.24 2.15; H16 -1.02 -0.80 3.97; H17 0.33 1.55 3.00; Al(s) 0.93 -2.23 0.87; F(l) -1.05 0.08 1.41; F(l) 2.65 -1.80 0.53; F(l) 0.33 -1.52 -0.59"}, "notes": ["AlH3(N(CH3)3)* is bound differently on the clean face (Al to 4 Al and 1 Ta; H to 1 Al (×3)), so the two faces' values are of unlike states."], "doubts": ["Some of these results are doubtful; see the notes after them."], "notes_on_the_results": {"doubts": ["AlH3(N(CH3)3)*, with the layer, moves an atom of the slab by about 1.92 Å, so it doesn't simply lie on the face as that was cut.", "In rev-vdW-DF2 1 of 8 starts of AlH3(N(CH3)3)* didn't stay as they were. The lowest of those became AlH2(N(CH3)3)* + H*, 0.02 eV below the given state, which may be short-lived."]}, "run_times": ["a search for a fragment's layers with the learned potential PET-MAD (114 atoms): 6,255 s on 16 vCPUs (AMD EPYC).", "anneals by molecular dynamics, and relaxations with a learned potential, and not DFT (105 atoms): 99 s on one shared H100.", "relaxations with a learned potential, and not DFT, 2 runs (105 to 122 atoms): 2 s each on one shared H100.", "rev-vdW-DF2 relaxation of a slab in our DFT code, 13 runs (105 to 122 atoms): 83 to 1,243 s each on 16 vCPUs (AMD EPYC, Intel Xeon).", "rev-vdW-DF2 single point on a slab in our DFT code, with a search for lower electronic states, 9 runs (105 to 122 atoms): 30 to 488 s each on 16 vCPUs (AMD EPYC, Intel Xeon).", "a search for a fragment's poses with the learned potential PET-MAD (101 atoms): 1,610 s on 16 vCPUs (AMD EPYC).", "a search for a fragment's poses among spectators with the learned potential PET-MAD (122 atoms): 2,355 s on 16 vCPUs (AMD EPYC).", "r²SCAN+rVV10 single point on a slab in our DFT code, with a search for lower electronic states, 5 runs (105 to 122 atoms): 141 to 379 s each on 16 vCPUs (AMD EPYC, Intel Xeon).", "optB88-vdW single point on a slab in our DFT code, with a search for lower electronic states, 5 runs (105 to 122 atoms): 91 to 170 s each on 16 vCPUs (AMD EPYC, Intel Xeon).", "RPBE single point on a slab in our DFT code, with a search for lower electronic states, 5 runs (105 to 122 atoms): 56 to 158 s each on 16 vCPUs (Intel Xeon).", "rev-vdW-DF2 force constants of an adsorbate by finite differences in our DFT code, 3 runs (122 atoms): 791 to 1,181 s each on 16 vCPUs (AMD EPYC, Intel Xeon).", "rev-vdW-DF2 relaxation with a molecule's height held in our DFT code, with the learned potential PET-MAD choosing the steps (122 atoms): 451 s on 16 vCPUs (Intel Xeon)."]}